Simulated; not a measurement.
{"formula": "SnSbSe4", "space_group": "C2/m", "property": "Mössbauer parameters", "of": {"nucleus": "119Sn"}, "method": {"name": "r²SCAN+rVV10", "program": "dft", "known_error": "In our tests its isomer shifts missed 27 measured ones by 0.12 mm/s on average, and its splittings were typically a quarter off, and too large for tin(II)."}, "notes": ["The parameters are for atoms at rest. Velocities are for the γ ray of 23.87 keV. The splitting has the sign of eQVzz, for the excited level's tabulated quadrupole moment Q of −132 mb (Stone, IAEA, INDC(NDS)-0833, 2021).", "The isomer shift is against CaSnO₃ or SnO₂, from the density at the nucleus by a straight line that is fitted to the measured shifts of 27 sites. How well it ranks similar crystals hasn't been tested.", "Spin–orbit coupling is left out, which can move the gradients at and beside Sn and Sb. In our tests it moved some heavy elements' by next to nothing, and Bi's in Bi₂Se₃ by over half.", "Where the asymmetry is near 1, the signs and Vzz's axis say little."], "structure": {"cell": {"a": 12.561, "b": 3.839, "c": 6.667, "beta": 100.13}, "sites": [["Sn", "2a", 0, 0, 0], ["Sb", "2d", 0, 0.5, 0.5], ["Se", "4i", 0.1317, 0, 0.3703], ["Se", "4i", 0.3706, 0, 0.1173]], "relaxed_in": "r²SCAN+rVV10", "starting_structure": "a calculated one from the Alexandria database"}, "values": {"sites": {"Sn": {"isomer_shift_mm_per_s": 1.46, "quadrupole_splitting_mm_per_s": -0.02, "Vzz_1e21_V_per_m2": 0.25, "asymmetry": 0.88, "Vzz_axis": "towards a neighbouring Se"}}}, "ground_state": {"method": "r²SCAN+rVV10", "program": "dft", "energy_above_hull_meV_per_atom": 31, "magnetic_order": "none"}, "notes_on_the_results": {"notes": ["By Löwdin's projections, Sn's valence shell holds 1.29 s and 2.09 p electrons, of which the p orbital along the axis of Vzz holds 0.70 electrons, and the two across it 0.70 each on average. These counts move charge from anions to cations, so they compare only between sites with like neighbours, and to about 0.03 electron. In our tests an imbalance of under 0.2 electron followed the gradient poorly. In a few test crystals an s electron was worth about +3.6 mm/s of shift, and a p electron −0.4."]}, "run_times": {"this_property": ["r²SCAN+rVV10 single point with electric field gradients, 2 runs (6 atoms): 15 s (1,250 k-points) and 33 s (2,940 k-points) on 16 vCPUs (AMD EPYC).", "r²SCAN+rVV10 single point (6 atoms, 640 k-points): 12 s on 16 vCPUs (AMD EPYC).", "Together these used 16 vCPU-minutes."]}}